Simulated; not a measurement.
{"formula": "KPu2Br6", "space_group": "P-31m", "property": "magnetic ground state among collinear orders", "method": {"name": "r²SCAN+rVV10", "program": "dft", "known_error": "On compounds of Ce, Yb and the actinides in our tests, it told rightly whether a magnet has a net moment or is an antiferromagnet in 29 of 41, and gave moments to 30 of 43 that have no magnetic order."}, "notes": ["The moments are spins alone, and a site's is that within a sphere whose radius is about 0.4 of its atom's shortest bond.", "A partly filled 5f shell has several states in r²SCAN, and a calculation can end in one that is up to 0.1 eV per atom above the lowest, with another gap and another ranking of the magnetic orders. In our tests, r²SCAN put plutonium's dihalides, Pu₂Cl₅ and Pu₂Br₅ 50 to 150 meV per atom below mixtures of the metal and the trihalide. That is doubtful, since a study of the phase diagram of Pu and PuCl₃ found no lower chloride (Los Alamos report LADC-5728).", "The moments on plutonium are the spins alone, without the orbital moment, which opposes the spin and is usually as large or larger. The real moments on plutonium, and their order, may be quite different, or they may vanish. With five 5f electrons plutonium's real moment is about 1 μB at most, and with six it is zero, so a larger spin here doesn't mean a larger real moment.", "r²SCAN puts the filled 5f levels of plutonium too high and the empty ones too low, so the real gap may be much wider than r²SCAN's, as it was by 1.5 to 2 eV in our tests of three dioxides. Spin–orbit coupling, which is left out, splits the 5f bands of plutonium, and may change the band gap markedly."], "caution": "Some of these results are doubtful; see the notes after them.", "structure": {"cell": {"a": 7.559, "c": 6.791}, "sites": [["K", "1a", 0, 0, 0], ["Pu", "2d", "1/3", "2/3", 0.5], ["Br", "6k", 0.3638, 0, 0.2534]], "relaxed_in": "r²SCAN+rVV10", "starting_structure": "a calculated one from the Alexandria database"}, "values": {"magnetic_order": "ferromagnetic", "kind_of_order_is_decided_in_this_method": false, "net_moment_μB_per_formula_unit": 11.0, "magnetisation_T": 0.38, "site_moments_μB": {"Pu": 5.18}, "list_of_orders_from_another_structure_or_filling": [{"order": "spins opposed in 2/3 of the Pu–Pu pairs at 4.32 Å and all at 6.92 Å", "energy_meV_per_magnetic_atom": -53}, {"order": "spins opposed in 2/3 of the Pu–Pu pairs at 4.32 Å and none at 6.92 Å", "energy_meV_per_magnetic_atom": -53}, {"order": "spins opposed in 1/3 of the Pu–Pu pairs at 4.32 Å and none at 6.92 Å", "energy_meV_per_magnetic_atom": -22}, {"order": "spins opposed in 1/3 of the Pu–Pu pairs at 4.32 Å and all at 6.92 Å", "energy_meV_per_magnetic_atom": -22}, {"order": "parallel spins", "energy_meV_per_magnetic_atom": 0}, {"order": "spins opposed in all of the Pu–Pu pairs at 4.32 Å and none at 6.92 Å", "energy_meV_per_magnetic_atom": 77}]}, "ground_state": {"method": "r²SCAN+rVV10", "program": "dft", "energy_above_hull_meV_per_atom": 24}, "notes_on_the_results": {"notes": ["By their coarse meshes of k-points, the list's energies can be several meV off.", "The magnetic order is undecided, since an order that lay near or below parallel spins in rougher runs has no final run on this structure. The values are for the lowest that has one.", "This is the lowest state found from 12 collinear starts. The list's distances and energies, per Pu, are from rougher runs with fewer k-points, on the structure to which parallel spins first relaxed. With the two compared states relaxed and with the full k-points, the best other state lies 5.5 meV per Pu higher. The list leaves out further states, from +0.3 up.", "Parallel spins gain 70 meV per Pu on leaving the crystal's symmetry, under which the electrons share a degenerate level's orbitals equally. That comes from filling some of those orbitals rather than others, together with the distortion, and mostly from the filling if the atoms hardly move.", "Spin–orbit coupling, which the search of orders leaves out, splits an f shell's levels by itself, so the real crystal may gain nothing by distorting.", "A distortion to a lower symmetry strains the crystal by up to 1.7% and shifts atoms by up to 0.05 Å, which is averaged out in the structure that is given. Before that averaging, Pu has 6 Br (4 at 2.93 and 2 at 2.95 Å).", "Another order, which lay 22 meV per Pu below parallel spins in the rougher runs, has no final run on this state's structure. So their lead may be smaller.", "The list is from before parallel spins gained 70 meV per Pu, so its differences hold much of that gain, and aren't couplings of the spins.", "A further run with spin–orbit coupling isn't counted, since we couldn't show that it has the same state of the electrons.", "The bands are those of the cell of 18 atoms that gives the energy. It is made of copies or near copies of a smaller one, of 9 atoms, but a fresh run in that ended 7.5 meV per atom higher, with a gap of 0.01 eV on its own k-mesh. Such a difference can come from another state of the electrons, from a slight distortion that is lost, or from the k-mesh.", "A further start on the same structure and k-points, with the DFT code's light search for a lower state, ended at the same energy. That search tries few states, and is no full test of this one's stability, so there may be a lower one, with other bands."]}}